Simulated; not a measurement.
{"molecule": "AsH2Cl", "what": "The cross section and rate for the ionisation of chloroarsine by electrons, with its polarisability, in the gas", "formula": "H2AsCl", "about": "Each species is calculated as one molecule in vacuum, in its lowest form found. Molecules are chosen to fill series, and some have never been made.", "series": ["The ions of MH2Cl, in the gas", "The ions of AsClX2, in the gas", "The ions of AsH2X, in the gas", "The ions of AsHₙCl, in the gas", "The ions of AsH₃₋ₙClₙ, in the gas"], "method": {"structure": "The lowest form found of the neutral, a singlet, from starts that the learned potential OrbMol-v2 proposed. It was relaxed in ωB97X-D3(BJ), in PySCF.", "cross_section": "The binary-encounter-Bethe (BEB) model of Kim and Rudd (Phys. Rev. A 50, 3954), a formula with no fitted constant, on the binding and kinetic energies of Hartree–Fock orbitals from PySCF 2.15.1. Those are in def2-TZVP. The level with the largest share (94%) of the orbital that ωB97X-D3(BJ)'s ion lacks is moved to ωB97M-V's vertical ionisation energy, as is any that lies above that, and the others keep Hartree–Fock's energies, which are often too deep. The rates depend strongly on those levels, so they're rougher than the peak. It's the total over all the ions that a collision gives, but leaves out excitation followed by autoionisation. Orbitals of like energies are listed together. Atoms beyond Ne have that basis uncontracted, and SBKJC core potentials, after Huo and Kim (Chem. Phys. Lett. 319, 576). Ionisation from those cores is left out.", "on_G₀W₀'s_levels": "The same sum, on ωB97X-D3(BJ)'s orbitals in that basis, with their binding energies from PySCF's G₀W₀ (density-fitted, by analytic continuation), and with no level moved. Each estimates a band of the photoelectron spectrum, without spin–orbit coupling, though beyond about 20 eV a real band often breaks up into satellites. Levels that DFT puts deeper than 40 eV only keep DFT's energies, and are marked so. A level's make-up is Löwdin's, in the free atoms' orbitals.", "dipole_and_polarisability": "ωB97M-V without its VV10 term, in PySCF, with all electrons in x2c-TZVPPall and diffuse functions. The polarisability is the electronic part alone, from the dipole in small static fields."}, "checks_against_measurements": ["On 13 measured peak cross sections of main-group molecules (etchants, CO2 and halides of Si, Ga, Ge and Sn), BEB on Hartree–Fock's levels is off by a mean of 1.54 Å² (20.6%), and it misses the limits that were set beforehand (20% in values, 50% in their differences, and 85% of those with the right sign). Its mean signed error is -9.8%, and its largest is 3.71 Å². Its differences between related molecules are 38% off, and 10 of the 11 that are clearly not zero have the right sign. On those 13, BEB on G₀W₀'s levels is off by 22.7%, and misses the limits too. On 7 more (alcohols, oxides of nitrogen and C2H2), which are too few to judge, the two are off by 12.5% and 20.6%, or 16.1% and 19.5% with a rough value for SiMe4.", "The rates, and the cross sections away from the peak, aren't checked.", "On 240 measured photoelectron bands up to 20 eV, of 50 small closed-shell molecules with no metal (matched in order), G₀W₀ is off by a mean of 0.24 eV (1.6%) and at most 1.0 eV, which passes the limit of 3% that was set beforehand. On 58 measured first bands of closed shells, many with heavy atoms, G₀W₀ is off by a mean of 0.15 eV (1.3%) and at most 0.5 eV, which passes the limit of 3% that was set beforehand. Radicals' aren't checked.", "On 16 measured polarisabilities (of hydrides, halides, three metallocenes and OsO4), ωB97M-V is off by a mean of 0.31 Å³ (3.6%), which passes the limit of 6% that was set beforehand, as do its trends. It had no case like this one, so this counts as unchecked."], "vertical_ionisation_energy_eV": {"ωB97M-V": 10.29, "PBE0-D3(BJ)": 10.18, "r²SCAN-D4": 10.13, "B2GP-PLYP-D3(BJ)": 10.25, "CCSD(T)": 10.33}, "Hartree–Fock_orbitals_[binding_eV,kinetic_eV,electrons]": [[10.5, 17.9, 2, "moved to the ionisation energy"], [12.1, 22.6, 2], [13.0, 20.6, 2], [14.3, 19.3, 2], [14.7, 15.4, 2], [22.6, 11.9, 2], [29.6, 13.3, 2]], "BEB_cross_section_Å²": {"12 eV": 0.29, "15 eV": 1.3, "20 eV": 3.37, "30 eV": 5.88, "50 eV": 7.64, "70 eV": 7.79, "100 eV": 7.31, "200 eV": 5.48, "500 eV": 3.07, "1000 eV": 1.82}, "its_peak": {"eV": 64, "Å²": 7.82}, "BEB_rate_coefficient_for_Maxwellian_electrons_m³_per_s": {"kT = 2 eV": {"value": 2e-16, "with_the_methods'_highest_and_lowest_ionisation_energies": [2e-16, 2.1e-16]}, "kT = 3 eV": {"value": 1.7e-15, "with_the_methods'_highest_and_lowest_ionisation_energies": [1.7e-15, 1.8e-15]}, "kT = 5 eV": {"value": 1.2e-14, "with_the_methods'_highest_and_lowest_ionisation_energies": [1.2e-14, 1.2e-14]}, "kT = 10 eV": {"value": 5.9e-14, "with_the_methods'_highest_and_lowest_ionisation_energies": [5.9e-14, 6e-14]}}, "on_G₀W₀'s_levels": {"G₀W₀_levels_[binding_eV,kinetic_eV,electrons,make-up]": [[10.4, 19.2, 2, "40% As 4p, 38% Cl 3p"], [11.5, 22.9, 2, "82% Cl 3p"], [12.4, 19.7, 2, "71% Cl 3p, 23% As 4p"], [13.8, 19.4, 2, "55% Cl 3p, 27% As 4p"], [14.0, 15.3, 2, "42% As 4p, 40% H 1s"], [20.5, 12.3, 2, "52% As 4s, 24% H 1s"], [25.4, 13.2, 2, "78% Cl 3s"]], "BEB_cross_section_Å²": {"12 eV": 0.313, "15 eV": 1.53, "20 eV": 3.7, "30 eV": 6.44, "50 eV": 8.26, "70 eV": 8.37, "100 eV": 7.81, "200 eV": 5.82, "500 eV": 3.24, "1000 eV": 1.92}, "its_peak": {"eV": 62, "Å²": 8.41}, "BEB_rate_coefficient_for_Maxwellian_electrons_m³_per_s": {"kT = 2 eV": 2.2e-16, "kT = 3 eV": 1.9e-15, "kT = 5 eV": 1.3e-14, "kT = 10 eV": 6.5e-14}, "agreement": "Its first level, at 10.37 eV, is 1% above ωB97M-V's vertical ionisation energy. Its peak is 8% above that on Hartree–Fock's levels, and its rate at kT = 3 eV is 11% above theirs."}, "in_ωB97M-V": {"dipole_moment_D": 2.0, "mean_polarisability_Å³": 7.1}, "atoms_in_ωB97X-D3(BJ)_Å": "As 0.000 0.000 0.000; H -0.746 1.051 0.804; H 0.139 0.938 -1.186; Cl 1.957 0.450 0.849", "run_times": ["ωB97X-D3(BJ) relaxations of a neutral species, with its vibrations, and its single points in four functionals and with spin–orbit coupling, and its ions at that structure, its Hartree–Fock orbitals and its dipole in small fields, in PySCF (4 atoms): 98 s on 4 vCPUs (AMD EPYC).", "ωB97X-D3(BJ) single points of a neutral and its cation, with the neutral's Hartree–Fock orbitals and G0W0 levels, in PySCF (4 atoms): 23 s on 4 vCPUs (AMD EPYC)."]}